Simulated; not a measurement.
{"about": "The threshold displacement energy is the least kinetic energy that one atom of a crystal has to be given for a defect to be left behind. It decides which ions and electrons damage the crystal in plasma etching, ion implantation and electron microscopy, and it depends strongly on the direction of the kick.", "case": "S, bonded to 3 W, in WS2 (2H structure), kicked in one direction (random direction 6, along [0.8 −1 0.2 −0.14], 60° from pointing at a bonded neighbour)", "series": ["Displacing S, bonded to 3 W, in WS2 (2H structure), as the kick's direction (indexed in hexagonal axes) changes", "Displacing an atom X, bonded to 3 A, in crystals AX2 of the 2H structure, with the kick's direction fixed (random direction 6, along [0.8 −1 0.2 −0.14], 60° from pointing at a bonded neighbour), as the crystal changes"], "method": "Born–Oppenheimer molecular dynamics in r²SCAN, in VASP (plane waves to 300 eV, the PAW files W_sv, S, the Γ point alone, no spin, and Gaussian smearing of 0.1 eV), in a cell of 150 atoms at the lattice constants of r²SCAN+rVV10. One atom of the relaxed crystal is given the kick, and our own velocity Verlet integrator moves the atoms on VASP's forces. Friction on the half of the atoms that lie farthest from the kick stands in for the rest of the crystal. A trajectory ends once every atom is back on a site of its own element, though not necessarily its first one, or once the damage has stopped changing. What is left is then relaxed, and counts as damage if an atom is still out of place and the cell lies over 0.5 eV above the perfect one. The kick is raised in strides of 20%, or more while no atom gets far, and the first stride that leaves damage is halved. Where an atom first went over 1.8 bonds and came back, at under two thirds of the threshold, the kicks 9.5% on either side are tried too. This is the bulk crystal, in which the next layer stops an atom that would leave a monolayer.", "limits": "The nuclei are classical and start at rest, with no thermal or zero-point motion, which would blur the threshold. The electrons stay in their lowest state without spin, so excited states and doping play no part. The cell as a whole is neutral, though a vacancy and an interstitial in it can take opposite charges. Damage counts as lasting if it's still there at the end, however small the barrier to its healing, so much of it may not survive at room temperature. A stronger kick doesn't always leave more damage, and a narrow window of damage can be missed between the kicks that were tried, or below them.", "tests_of_the_method": "The cell's size, the friction and the rules for ending a trajectory were tested without DFT, on 180 thresholds in eight classical models of Si, diamond, SiC, GaN, CdTe, quartz and MgO, against longer runs in cells of about 4,000 atoms with no friction, and with the damage relaxed in both. Of the thresholds for any damage, 60% were the same and 86% within 20%, but 8% differed by over a factor of 1.5, and those for a vacancy and an interstitial did about as well. In the same models a search in steps of 9.5% found a lower window of damage in a tenth of the cases, a median 30% lower. The PAW files' errors at short range are from two free atoms' energy in r²SCAN, in VASP at 400 eV, less that with all electrons, in PySCF. Of 24 relaxed vacancy–interstitial pairs that were drawn at random (in Al2O3, AlN, GaAs, Ge, MgO, Si3N4, SiC, SiGe, SiO2), and run for 0.5 ps at about 250 K, 24 lasted. ", "lab_check": "In crystals of this sort these thresholds haven't been checked against measurements. In oxides, the same method's least thresholds for O came out 60% and 72% under two measured ones.", "crystal_in_r²SCAN": {"name": "WS2 (2H structure)", "axes_in_which_directions_are_indexed_Å": {"a": [3.173, 0.0, 0.0], "b": [-1.587, 2.748, 0.0], "c": [0.0, 0.0, 12.453]}, "volume_per_atom_Å³": 18.1, "masses_Da": {"W": 183.84, "S": 32.06}, "shortest_distance_between_the_supercell's_images_Å": 15.0, "the_struck_atom's_bonds_Å": {"W": [2.41, 2.41, 2.41]}, "note": "The cell, and so its axes and volume, are r²SCAN+rVV10's.", "the_struck_atom's_Bader_charge": -0.68, "mean_Bader_charges": {"W": 1.37, "S": -0.68}}, "direction": {"name": "random direction 6, along [0.8 −1 0.2 −0.14], 60° from pointing at a bonded neighbour", "unit_vector": [0.72, -0.617, -0.318], "atoms_near_its_line": [{"element": "W", "ahead_Å": 1.21, "aside_Å": 2.08}, {"element": "S", "ahead_Å": 2.28, "aside_Å": 2.2}, {"element": "S", "ahead_Å": 2.69, "aside_Å": 2.39}, {"element": "S", "ahead_Å": 2.84, "aside_Å": 1.42}]}, "threshold_displacement_energy_in_r²SCAN": {"for_any_lasting_damage": {"eV": 13.7, "between_eV": [13.1, 14.3]}, "for_a_vacancy_and_an_interstitial": {"eV": 13.7, "between_eV": [13.1, 14.3]}, "about": "Each is the middle of the two kicks that it lies between. The second needs an empty site: one that is left over when as many sites as possible are each given an atom of their own, within 0.8 of their shortest bond, or 0.65 for an atom of another element that has a nearer site. The second is usually sought up to three times the first, or 153 eV. The first also counts switched bonds and swapped atoms, if they cost over 0.5 eV. Either counts damage among any of the crystal's elements, and not only the struck one."}, "kicks_tried_in_r²SCAN": [{"kick_eV": 6.91, "outcome": "no damage: the crystal healed", "farthest_move_of_the_struck_atom_Å": 1.48, "most_kinetic_energy_of_another_atom_eV": 1.0, "fs": 250, "steps": 77, "drift_in_energy_as_percent_of_the_kick": 0.8}, {"kick_eV": 9.95, "outcome": "no damage: the crystal healed", "farthest_move_of_the_struck_atom_Å": 3.19, "most_kinetic_energy_of_another_atom_eV": 0.9, "fs": 546, "steps": 131, "drift_in_energy_as_percent_of_the_kick": 2.0}, {"kick_eV": 11.9, "outcome": "no damage: the crystal healed", "farthest_move_of_the_struck_atom_Å": 3.58, "most_kinetic_energy_of_another_atom_eV": 1.2, "fs": 533, "steps": 134, "drift_in_energy_as_percent_of_the_kick": 1.5}, {"kick_eV": 13.1, "outcome": "no damage: the crystal healed", "farthest_move_of_the_struck_atom_Å": 3.82, "most_kinetic_energy_of_another_atom_eV": 1.0, "fs": 361, "steps": 111, "drift_in_energy_as_percent_of_the_kick": -2.3}, {"kick_eV": 14.3, "outcome": "damage (empty sites: 1 S; atoms between sites or sharing one: 1 S)", "farthest_move_of_the_struck_atom_Å": 5.89, "most_kinetic_energy_of_another_atom_eV": 1.2, "stored_energy_eV": 6.51, "fs": 885, "steps": 195, "drift_in_energy_as_percent_of_the_kick": -0.2}], "course_of_the_weakest_damaging_kick_in_r²SCAN": {"kick_eV": 14.3, "columns": ["fs", "the struck atom's distance from its site, Å", "its kinetic energy, eV", "the cell's potential energy, eV"], "rows": [[3.65, 0.34, 13.62, 0.69], [6.16, 0.56, 12.57, 1.73], [8.78, 0.78, 11.24, 3.05], [11.56, 1.0, 9.84, 4.42], [17.73, 1.44, 7.52, 6.57], [26.43, 1.99, 6.21, 7.45], [40.05, 2.75, 4.93, 8.09], [58.88, 3.6, 2.02, 11.28], [90.58, 4.14, 0.55, 11.15], [130.73, 4.46, 0.9, 9.75], [197.23, 5.77, 0.27, 10.71], [296.9, 5.22, 0.16, 9.83], [442.38, 4.41, 0.25, 10.24], [664.1, 5.12, 0.01, 9.38]], "highest_potential_energy": {"eV": 11.54, "as_percent_of_the_kick": 81, "fs": 105.3, "the_struck_atom's_distance_from_its_site_Å": 4.22}, "most_kinetic_energy_of_another_atom": {"element": "S", "eV": 1.25, "fs": 175.8}, "closest_approaches_Å": {"S–S": 1.75, "S–W": 2.04, "W–W": 2.86}, "error_of_the_PAW_files_for_two_free_atoms_that_close_as_percent_of_the_kick": {"S–S": -0.9, "S–W": 0.1}}, "what_it_leaves_in_r²SCAN": {"kick_eV": 14.3, "the_struck_atom_ends": "between sites, 5.0 Å from its start", "empty_sites": [{"element": "S", "from_the_struck_atom's_site_Å": 0.0}], "atoms_out_of_place": 1, "those_atoms": [{"atom": "the struck S (number 2)", "moved_Å": 5.02, "nearest_site": "S", "from_that_site_Å": 1.37, "from_the_nearest_empty_site_or_its_periodic_image_Å": 5.02, "neighbours_Å": [["S", 1.86]]}], "atoms_that_took_a_like_atom's_site": 0, "stored_energy_eV": 6.51, "stored_as_percent_of_the_kick": 46}, "energies_by_method": {"about": "Single points in VASP, without spin, on the r²SCAN structures from the kick of 14.3 eV, each less the perfect cell's energy in the same method. They show how far the methods agree on the energies behind the threshold, and aren't thresholds themselves.", "potential_energy_of_its_highest_frame": {"r²SCAN": {"eV": 11.54}, "PBEsol": {"eV": 10.79, "percent_over_r²SCAN": -6.4}, "RPBE": {"eV": 11.08, "percent_over_r²SCAN": -4.0}, "HSE06": {"eV": 11.82, "percent_over_r²SCAN": 2.5}, "with_other_settings": {"r²SCAN on four k-points": {"eV": 11.52, "percent_over_r²SCAN": -0.1}, "r²SCAN at 500 eV, with the PAW files W_sv_GW, S_h": {"eV": 11.56, "percent_over_r²SCAN": 0.2}}, "the_methods_agree_on_its_sign": true}, "energy_stored_in_the_relaxed_damage": {"r²SCAN": {"eV": 6.51}, "PBEsol": {"eV": 6.07, "percent_over_r²SCAN": -6.7}, "RPBE": {"eV": 6.37, "percent_over_r²SCAN": -2.1}, "HSE06": {"eV": 6.57, "percent_over_r²SCAN": 1.0}, "with_other_settings": {"r²SCAN on four k-points": {"eV": 6.51, "percent_over_r²SCAN": 0.0}, "r²SCAN at 500 eV, with the PAW files W_sv_GW, S_h": {"eV": 6.52, "percent_over_r²SCAN": 0.2}}, "the_methods_agree_on_its_sign": true}, "spin": "In r²SCAN, a start from parallel moments on the atoms around the damage finds no lower state with spin."}, "projectiles_from_r²SCAN's_threshold_for_any_damage": {"about": "The least energy with which each could hand a free atom of this element 13.7 eV, in one head-on collision. These aren't a real ion's thresholds: it loses energy on its way in and pushes on several atoms at once, but in a compound can hand on more by way of another element's atom.", "ions_eV": {"H": 116.0, "He": 34.7, "B": 18.2, "F": 14.7, "Ar": 13.9, "As": 16.3, "Xe": 21.7}, "electron_keV": 171.0}, "structures": {"about": "Lengths are in Å, positions are Cartesian, and atoms are counted from 0.", "primitive_cell": {"symbols": ["W", "W", "S", "S", "S", "S"], "cell": [[3.1731, 0.0, 0.0], [-1.5865, 2.748, 0.0], [0.0, 0.0, 12.4532]], "positions": [[0.0, 1.832, 3.1133], [1.5865, 0.916, 9.3399], [0.0, 1.832, 7.7764], [1.5865, 0.916, 4.6768], [1.5865, 0.916, 1.5498], [0.0, 1.832, 10.9034]]}, "struck_atom_of_the_primitive_cell": 2, "supercell_in_primitive_vectors": [[3, 2, -1], [2, 3, 1], [5, 0, 0]], "struck_atom_of_the_supercell": {"number": 2, "starts_at": [0.0, 1.832, 7.779]}, "supercell_after_the_kick_of_14.3_eV": {"symbols": ["W", "W", "S", "S", "S", "S", "W", "W", "S", "S", "S", "S", "W", "W", "S", "S", "S", "S", "W", "W", "S", "S", "S", "S", "W", "W", "S", "S", "S", "S", "W", "W", "S", "S", "S", "S", "W", "W", "S", "S", "S", "S", "W", "W", "S", "S", "S", "S", "W", "W", "S", "S", "S", "S", "W", "W", "S", "S", "S", "S", "W", "W", "S", "S", "S", "S", "W", "W", "S", "S", "S", "S", "W", "W", "S", "S", "S", "S", "W", "W", "S", "S", "S", "S", "W", "W", "S", "S", "S", "S", "W", "W", "S", "S", "S", "S", "W", "W", "S", "S", "S", "S", "W", "W", "S", "S", "S", "S", "W", "W", "S", "S", "S", "S", "W", "W", "S", "S", "S", "S", "W", "W", "S", "S", "S", "S", "W", "W", "S", "S", "S", "S", "W", "W", "S", "S", "S", "S", "W", "W", "S", "S", "S", "S", "W", "W", "S", "S", "S", "S"], "cell": [[6.3462, 5.4959, -12.4532], [1.5865, 8.2439, 12.4532], [15.8654, 0.0, 0.0]], "positions": [[0.0, 1.85, 3.03], [1.52, 0.96, 9.53], [3.04, -1.76, 6.04], [1.59, 0.86, 4.52], [1.56, 1.01, 1.39], [-0.03, 1.85, 11.08], [3.17, 1.84, 3.0], [4.76, 0.92, 9.45], [3.09, 1.79, 7.89], [4.74, 0.87, 4.54], [4.78, 1.0, 1.41], [3.17, 1.84, 11.01], [1.58, 4.59, 3.1], [3.15, 3.64, 9.4], [1.55, 4.48, 7.83], [3.16, 3.62, 4.63], [3.17, 3.72, 1.52], [1.56, 4.58, 10.94], [6.34, 1.84, 3.05], [7.95, 0.91, 9.36], [6.32, 1.81, 7.82], [7.91, 0.91, 4.63], [7.96, 0.93, 1.52], [6.38, 1.84, 10.94], [4.76, 4.59, 3.1], [6.35, 3.65, 9.36], [4.73, 4.54, 7.81], [6.34, 3.65, 4.66], [6.35, 3.7, 1.54], [4.77, 4.58, 10.91], [3.17, 7.33, 3.12], [4.76, 6.4, 9.34], [3.17, 7.31, 7.77], [4.76, 6.41, 4.68], [4.75, 6.42, 1.56], [3.17, 7.32, 10.89], [9.52, 1.84, 3.11], [11.13, 0.91, 9.35], [9.54, 1.82, 7.79], [11.11, 0.92, 4.67], [11.1, 0.92, 1.55], [9.55, 1.83, 10.91], [7.93, 4.58, 3.11], [9.54, 3.65, 9.34], [7.94, 4.57, 7.79], [9.52, 3.67, 4.67], [9.52, 3.67, 1.56], [7.95, 4.57, 10.9], [6.34, 7.33, 3.11], [7.94, 6.4, 9.36], [6.36, 7.33, 7.79], [7.95, 6.43, 4.66], [7.91, 6.4, 1.54], [6.34, 7.31, 10.9], [4.75, 10.08, 3.1], [6.35, 9.16, 9.37], [4.79, 10.09, 7.79], [6.38, 9.19, 4.63], [6.3, 9.14, 1.52], [4.75, 10.07, 10.9], [12.69, 1.84, 3.1], [14.35, 0.95, 9.45], [12.8, 1.82, 7.83], [14.3, 0.91, 4.62], [14.25, 0.93, 1.5], [12.7, 1.81, 10.95], [11.11, 4.58, 3.11], [12.73, 3.64, 9.38], [11.14, 4.57, 7.8], [12.7, 3.66, 4.67], [12.69, 3.67, 1.55], [11.12, 4.56, 10.92], [9.51, 7.33, 3.06], [11.12, 6.4, 9.38], [9.54, 7.34, 7.83], [11.11, 6.44, 4.63], [11.1, 6.39, 1.52], [9.52, 7.28, 10.94], [7.93, 10.08, 3.01], [9.52, 9.15, 9.44], [7.97, 10.12, 7.87], [9.55, 9.21, 4.55], [9.45, 9.1, 1.41], [7.91, 10.05, 10.98], [6.33, 12.82, 3.04], [7.92, 11.93, 9.48], [6.42, 12.89, 7.87], [7.98, 11.94, 4.53], [7.84, 11.88, 1.39], [6.31, 12.85, 10.99], [14.28, 4.58, 3.1], [15.87, 3.58, 9.44], [14.33, 4.5, 7.83], [15.87, 3.64, 4.64], [15.86, 3.7, 1.52], [14.3, 4.57, 10.95], [12.7, 7.33, 3.05], [14.3, 6.38, 9.36], [12.7, 7.33, 7.83], [14.26, 6.43, 4.65], [14.3, 6.4, 1.53], [12.71, 7.28, 10.95], [11.1, 10.0, 2.87], [12.71, 9.13, 9.44], [11.11, 10.04, 7.95], [12.65, 9.21, 4.55], [12.75, 9.1, 1.41], [11.12, 10.05, 11.02], [9.44, 12.87, 2.84], [11.11, 11.92, 9.48], [9.44, 12.92, 8.0], [11.09, 11.92, 4.18], [11.11, 11.91, 1.33], [9.52, 12.84, 11.06], [15.86, 7.33, 3.1], [17.45, 6.39, 9.34], [15.86, 7.31, 7.79], [17.44, 6.41, 4.67], [17.46, 6.42, 1.55], [15.88, 7.31, 10.9], [14.27, 10.08, 3.01], [15.87, 9.15, 9.36], [14.26, 10.08, 7.85], [15.83, 9.18, 4.63], [15.9, 9.14, 1.52], [14.32, 10.05, 10.97], [12.75, 12.87, 2.87], [14.3, 11.9, 9.44], [12.72, 12.84, 7.95], [14.22, 11.93, 4.54], [14.36, 11.89, 1.41], [12.72, 12.83, 11.02], [17.45, 10.08, 3.1], [19.05, 9.15, 9.33], [17.45, 10.07, 7.78], [19.03, 9.17, 4.68], [19.03, 9.15, 1.55], [17.47, 10.07, 10.9], [15.87, 12.82, 3.05], [17.47, 11.9, 9.35], [15.85, 12.81, 7.82], [17.43, 11.92, 4.65], [17.47, 11.9, 1.53], [15.91, 12.83, 10.94], [19.03, 12.83, 3.1], [20.64, 11.92, 9.36], [19.06, 12.82, 7.78], [20.64, 11.92, 4.65], [20.59, 11.9, 1.52], [19.05, 12.82, 10.91]]}}, "run_times": ["r²SCAN+rVV10 relaxation of the crystal's own cell in VASP (6 atoms): 355 s on 16 vCPUs (AMD EPYC).", "r²SCAN relaxation in VASP (150 atoms): 372 s on 32 vCPUs (AMD EPYC).", "a leg of a r²SCAN trajectory in VASP, 6 runs (150 atoms): 1,253 to 7,257 s each on 32 vCPUs (AMD EPYC, Intel Xeon).", "r²SCAN relaxation after a trajectory, in VASP (150 atoms): 526 s on 32 vCPUs (AMD EPYC).", "single points in VASP (r²SCAN, PBEsol, RPBE), 3 runs (150 atoms): 185 to 223 s each on 32 vCPUs (AMD EPYC).", "single point in VASP (r²SCAN), 7 runs (150 atoms): 259 to 930 s each on 32 vCPUs (AMD EPYC, Intel Xeon).", "single points in VASP (r²SCAN, HSE06), 3 runs (150 atoms): 2,917 to 3,573 s each on 32 vCPUs (AMD EPYC).", "r²SCAN single point in VASP, with Bader's charges by critic2 (150 atoms): 208 s on 32 vCPUs (Intel Xeon)."]}